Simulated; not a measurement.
{"formula": "Y4N2S3", "space_group": "Pnnm", "property": "point defect", "of": {"defect": "interstitial H"}, "method": {"name": "HSE06 supercell at one k-point, with the atoms held where r²SCAN left them after a search in PBEsol, and corrected for its size", "program": "VASP 6.6.1, with our DFT code for the band gap and the permittivities, and pydefect 0.10.1 for the correction", "known_error": "Hydrogen's levels were 0.09 eV from measured ones on average in eight semiconductors."}, "notes": ["Charges from +1 to −1 were calculated, in a supercell of 72 atoms whose images lie 10.1 Å apart. There, at one mean-value k-point, away from Γ, VASP relaxed twelve defect structures with PBEsol, and then, with r²SCAN, the best at each charge that the defect held. A relaxation stops, often at its first step in the second functional, once it is predicted to gain under 4 meV more in the first or 8 meV in the second, and that gain is counted. One that runs out of steps may have up to 50 meV left. The size correction (after Kumagai and Oba) uses a static permittivity of 14.9 to 16.5 by axis.", "Only its likeliest places were calculated, so a lower one may have been missed. Only the nearest neighbours are listed, so longer bonds may be left out.", "The remaining notes are on the crystal's structure and ground state.", "The gap in r²SCAN is typically 20 to 30% too narrow, by our tests."], "values": {"host_band_gap_eV": 2.13, "stable_charges": [1, -1], "transition_levels": [{"charges": "+1/-1", "above_valence_band_eV": 1.93, "below_conduction_band_eV": 0.19}]}, "structure": {"cell": {"a": 6.567, "b": 14.654, "c": 3.807}, "sites": [["Y", "4g", 0.213, 0.4366, 0], ["Y", "4g", 0.2849, 0.1552, 0], ["N", "4g", 0.1231, 0.5835, 0], ["S", "2a", 0, 0, 0], ["S", "4g", 0.2974, 0.7972, 0]], "relaxed_in": "r²SCAN", "starting_structure": "a calculated one from the Materials Project"}, "ground_state": {"method": "r²SCAN", "program": "our DFT code", "energy_above_hull_meV_per_atom": 42, "magnetic_order": "none"}, "notes_on_the_results": {"notes": ["VASP then ran HSE06 on three of the defect's structures and on the perfect cell, with the atoms held. Those are the states that were stable in r²SCAN or might become so, and the hybrid hasn't tested any other charge. The valence-band top is the perfect cell's highest level, moved by r²SCAN's step from its k-point to the true top, and the gap of 2.1 eV is HSE06's by our DFT code.", "As the Fermi level rises through the gap, the defect's charge goes from +1 to −1. (+1/−1) lies 1.93 eV above the valence-band top and 0.19 eV below the conduction-band bottom. It takes more than one electron at once (negative U), and there the charge 0 lies 0.12 eV higher.", "Counting from the valence-band top, the study from r²SCAN's energies, in the same gap, has (+1/−1) at 1.91 eV.", "At a charge of +1, it has 1 N at 1.03 Å. At a charge of −1, it has 4 Y at 2.20 to 2.61 Å and 4 N at 2.55 Å.", "The remaining notes are on the crystal's structure and ground state.", "The crystal lies 42 meV per atom above another structure of this formula, one from the Materials Project in space group C2/m."]}, "run_times": {"this_property": ["Our DFT code, r²SCAN single point (18 atoms, 24 k-points): 20 s on 4 vCPUs (Intel Xeon).", "Our DFT code, HSE06 single point with band energies (18 atoms, 40 k-points, bands at 3 k-points): 3.3 min on 16 vCPUs (Intel Xeon).", "Our DFT code, r²SCAN single point with band energies (18 atoms, 64 k-points, bands at 4 k-points): 29 s on 4 vCPUs (Intel Xeon).", "Our DFT code, r²SCAN DFPT Γ-point phonons, permittivity and Born charges with their ground state (18 atoms, 40 k-points, further k-points of its own for the field's response): 53 s on 16 vCPUs (Intel Xeon).", "pydefect, finite-size charge corrections, 14 runs: 2 to 3 s each on 4 vCPUs, summing to 31 s.", "Its runs, timed or not, include those on the perfect crystal, and the semilocal search for the defect's structures."]}}